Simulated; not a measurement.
{"formula": "Ca3ScTe4", "space_group": "Cmmm", "property": "band gap", "method": {"name": "HSE06, without phonons or spin–orbit coupling", "program": "dft", "known_error": "In our tests HSE06 left no gap in two magnets that are measured to have one of about 1 eV or more."}, "notes": ["The calculation keeps the crystal's symmetry, so it could miss a gap that needs orbitals or charges to order, or atoms to pair."], "caution": "The crystal's structure or ground state is in some doubt; see the notes after the results.", "values": {"band_gap_eV": 0.0, "sizes_of_the_largest_moments_within_atomic_spheres_μB": {"Sc": 0.13}}, "structure": {"cell": {"a": 8.809, "b": 12.408, "c": 4.369}, "sites": [["Ca", "2a", 0, 0, 0], ["Ca", "4f", 0.25, 0.25, 0.5], ["Sc", "2b", 0.5, 0, 0], ["Te", "4h", 0.2629, 0, 0.5], ["Te", "4i", 0, 0.2572, 0]], "relaxed_in": "r²SCAN+rVV10", "starting_structure": "a calculated one from the Alexandria database"}, "ground_state": {"method": "r²SCAN+rVV10", "program": "dft", "energy_above_hull_meV_per_atom": 53, "band_gap_eV": 0.0, "band_gap_with_spin_orbit_eV": 0.0, "magnetic_order": "ferromagnetic", "kind_of_order_is_decided_in_this_method": false}, "notes_on_the_results": {"notes": ["Neither spin has a gap at the Fermi level in HSE06.", "The remaining notes are on the crystal's structure and ground state.", "The magnetic order is undecided, since the lowest states are too close to rank with confidence. DFT often gives a metal weak moments that the real one lacks, so this one's may not be real."]}, "run_times": {"this_property": ["HSE06 single point with band energies (8 atoms, 54 k-points, bands at 8 k-points, spin-polarised): 60 s on 16 vCPUs (AMD EPYC)."]}}